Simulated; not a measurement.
{"formula": "Co5In6", "space_group": "Immm", "property": "electric field gradients and quadrupole couplings", "method": {"name": "r²SCAN", "program": "dft", "known_error": "In our tests on 74 crystals, none a known magnet or with a U, 83 quadrupole couplings lay typically 10% from the measured ones, but small ones can be far off, and in four salts with nearly degenerate d orbitals Fe's Mössbauer splittings were mostly 1.6 to 3 times too large."}, "notes": ["The gradients are for atoms at rest. Vzz is the tensor's principal value of largest size. A coupling is the size of eQVzz/h, for the isotope's tabulated quadrupole moment Q (Stone, IAEA, INDC(NDS)-0833, 2021). A site's number counts its element's sites in the structure's order.", "Spin–orbit coupling is left out, which can move the gradients at and beside In. In our tests it moved some heavy elements' by next to nothing, and Bi's in Bi₂Se₃ by over half.", "The gradients are those of the magnetic state, whose order, uneven filling of the orbitals or slight distortion can give a site a gradient or an asymmetry that the structure's symmetry forbids. Where it makes a site's atoms differ, the largest is given. An NQR line leaves out the hyperfine field of that order, which would split it.", "The remaining notes are on the crystal's structure and ground state.", "r²SCAN puts the magnetic metals Cr, Fe and Co too low in energy beside many of their compounds, so one that has been made can seem unstable, most of all where that element is among its competing phases.", "r²SCAN can give a metal moments that are too large, or that the real one lacks, and can choose the wrong order."], "caution": "Some of these results are doubtful; see the notes after them.", "values": {"sites": {"Co1": {"Vzz_1e21_V_per_m2": -4.58, "asymmetry": 0.56, "isotope": "59Co", "quadrupole_coupling_size_MHz": 46.5, "highest_NQR_line_MHz": 9.64}, "Co2": {"Vzz_1e21_V_per_m2": 2.04, "asymmetry": 0.5, "isotope": "59Co", "quadrupole_coupling_size_MHz": 20.7, "highest_NQR_line_MHz": 4.32}, "Co3": {"Vzz_1e21_V_per_m2": 0.89, "asymmetry": 0.89, "isotope": "59Co", "quadrupole_coupling_size_MHz": 9.0, "highest_NQR_line_MHz": 1.76}, "In1": {"Vzz_1e21_V_per_m2": 6.96, "asymmetry": 0.72, "Vzz_axis": "along a", "isotope": "115In", "quadrupole_coupling_size_MHz": 130, "highest_NQR_line_MHz": 20.7}, "In2": {"Vzz_1e21_V_per_m2": 6.97, "asymmetry": 0.33, "Vzz_axis": "towards a neighbouring Co", "isotope": "115In", "quadrupole_coupling_size_MHz": 130, "highest_NQR_line_MHz": 21.5}}}, "structure": {"cell": {"a": 4.422, "b": 6.182, "c": 13.199}, "sites": [["Co", "2a", 0, 0, 0], ["Co", "4i", 0, 0, 0.3291], ["Co", "4j", 0.5, 0, 0.1643], ["In", "4h", 0, 0.2411, 0.5], ["In", "8l", 0, 0.2546, 0.163]], "relaxed_in": "r²SCAN", "starting_structure": "a guess, made by putting other elements into a known structure and scaling its cell"}, "ground_state": {"method": "r²SCAN", "program": "dft", "energy_above_hull_meV_per_atom": 155, "magnetic_order": "antiferromagnetic"}, "notes_on_the_results": {"notes": ["By Löwdin's projections, In1's p orbital along the axis of Vzz holds 0.70 electrons, and the two across it 0.81 each on average; In2's p orbital along the axis of Vzz holds 0.72 electrons, and the two across it 0.82 each on average. These counts move charge from anions to cations, so they compare only between sites with like neighbours, and to about 0.03 electron. In our tests an imbalance of under 0.2 electron followed the gradient poorly.", "At Co1, Co2 and Co3, a coarser mesh of k-points may change the gradient by up to a quarter, or by 0.04 × 10²¹ V/m² where it is small.", "Where the asymmetry is near 1, Vzz's sign and axis say little.", "The remaining notes are on the crystal's structure and ground state.", "In its magnetic order, a distortion strains the crystal by up to 0.8% and shifts atoms by up to 0.03 Å, which is averaged out in the structure that is given."]}, "run_times": {"this_property": ["r²SCAN single point with electric field gradients, 2 runs (22 atoms, spin-polarised): 82 s (240 k-points) and 3.3 min (576 k-points) on 16 vCPUs (AMD EPYC).", "r²SCAN single point (22 atoms, 240 k-points, spin-polarised): 1.9 min on 16 vCPUs (AMD EPYC).", "Together these used 1.7 vCPU-hours."]}}